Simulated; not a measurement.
{"formula": "Mg3Ti3In2", "space_group": "Amm2", "property": "magnetic ground state among collinear orders", "method": {"name": "r²SCAN", "program": "dft", "known_error": "On metals with no moment on V to Ni or in an f shell in our tests, it told rightly whether a magnet has a net moment or is an antiferromagnet in 4 of 7, gave moments to 7 of 18 that have no magnetic order, and made weak magnets' moments several times too large. Its competing phases and elements may have used any of our builds. Put on one zero, their energies agreed within 0.13 meV per atom in nine of ten, but about one magnetic run in fifty ended in another state."}, "notes": ["The moments are spins alone, and a site's is that within a sphere whose radius is about 0.4 of its atom's shortest bond.", "A label such as Ti1 counts that element's sites, in the structure's order.", "r²SCAN can give a metal moments that are too large, or that the real one lacks, and can choose the wrong order."], "caution": "Some of these results are doubtful; see the notes after them.", "structure": {"cell": {"a": 4.884, "b": 6.239, "c": 10.417}, "sites": [["Mg", "2a", 0, 0, 0], ["Mg", "4e", 0.5, 0.2438, 0.445], ["Ti", "2b", 0.5, 0, 0.7063], ["Ti", "4d", 0, 0.2581, 0.7557], ["In", "2a", 0, 0, 0.5179], ["In", "2b", 0.5, 0, 0.1967]], "relaxed_in": "r²SCAN", "starting_structure": "a calculated one from the Open Quantum Materials Database"}, "values": {"magnetic_order": "ferromagnetic", "kind_of_order_is_decided_in_this_method": true, "net_moment_μB_per_formula_unit": 4.33, "magnetisation_T": 0.32, "site_moments_μB": {"Ti1": 1.31, "Ti2": 1.11, "In1": -0.08, "In2": -0.06}, "spin_polarisation_at_fermi_level_percent": -18, "list_of_orders": [{"order": "parallel spins", "energy_meV_per_magnetic_atom": 0}, {"order": "spins opposed in none of the Ti1–Ti2 pairs at 2.97 Å, none of the Ti2–Ti2 pairs at 3.02 Å, none of the Ti1–Ti1 pairs at 4.88 Å and all of the Ti2–Ti2 pairs at 5.21 Å", "energy_meV_per_magnetic_atom": 14.5}, {"order": "spins opposed in half of the Ti1–Ti2 pairs at 2.97 Å, none of the Ti2–Ti2 pairs at 3.02 Å, none of the Ti1–Ti1 pairs at 4.88 Å and half of the Ti2–Ti2 pairs at 5.21 Å", "energy_meV_per_magnetic_atom": 31}, {"order": "spins opposed in all of the Ti1–Ti2 pairs at 2.97 Å, none of the Ti2–Ti2 pairs at 3.02 Å, none of the Ti1–Ti1 pairs at 4.88 Å and all of the Ti2–Ti2 pairs at 5.21 Å (0.5 to 1.3 μB on Ti)", "energy_meV_per_magnetic_atom": 80}]}, "ground_state": {"method": "r²SCAN", "program": "dft", "energy_above_hull_meV_per_atom": 48}, "notes_on_the_results": {"notes": ["By their coarse meshes of k-points, the list's energies can be several meV off.", "The polarisation is averaged over about 0.1 eV, and is negative since it favours the minority spin.", "This is the lowest state found from 13 collinear starts. The list's distances and energies, per Ti, are from rougher runs with fewer k-points, on the structure relaxed from parallel spins. With the two compared states relaxed and with the full k-points, the best other state lies 14.8 meV per Ti higher. The list leaves out further states, from +55 up."]}}